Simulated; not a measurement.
{"formula": "AgPdSe4", "space_group": "P2/m", "property": "optical response and colour of a metal", "method": {"name": "r²SCAN", "program": "dft", "known_error": "In our tests on 21 metals, its reflectance near 633 nm missed the measured one by 4 percentage points in the median, but by 19 to 28 in copper, TiN and AuAl₂, and in an earlier test by 38 in VN."}, "notes": ["The spectrum is that of independent particles, without local fields or spin–orbit coupling. The free electrons' damping isn't calculated, but taken as 0.1 eV. The transitions between bands are smeared by 0.1 eV, and their lifetimes, which would smooth peaks and dips, are left out.", "The lowest plasmon is taken as the first energy at which ε₁ rises through zero with an ε₂ under 2, or under 5 if that zero is sharp. The strongest peak of energy loss can lie far higher. Over 8 eV ε₁ often grazes zero, so the plasmon can be many eV wide, and another zero could have counted. Its energy hasn't been tested against measurement."], "structure": {"cell": {"a": 4.852, "b": 3.824, "c": 7.204, "beta": 92.46}, "sites": [["Ag", "1a", 0, 0, 0], ["Pd", "1f", 0, 0.5, 0.5], ["Se", "2m", 0.3092, 0, 0.3918], ["Se", "2n", 0.2233, 0.5, 0.8212]], "relaxed_in": "r²SCAN", "starting_structure": "a calculated one from the Alexandria database"}, "values": {"unscreened_plasma_energy_of_free_electrons_eV": 3.7, "least_unscreened_plasma_energy_over_polarisations_eV": 2.06, "polarisation_of_plasmon_and_onset": "in the direction in which the crystal conducts best", "lowest_plasmon_eV": 18.5, "interband_onset_eV": null, "reflectance_percent": {"450 nm": 52, "550 nm": 55, "633 nm": 54, "650 nm": 54}, "permittivity_at_633_nm": {"ε1": -0.11, "ε2": 16}, "interband_ε2": {"0.5 eV": 19, "0.75 eV": 20, "1 eV": 29, "1.25 eV": 26, "1.5 eV": 19, "2 eV": 15, "3 eV": 10, "5 eV": 3.6}, "plasmonic_quality_−ε1/ε2_at_633_nm": 0.01, "colour_CIELAB": {"L*": 79, "a*": -2, "b*": 2, "C*": 3}, "sunlight_absorbed_by_an_opaque_piece_percent": 44, "daylight_through_a_10_nm_film_percent": 28, "width_of_hyperbolic_range_eV": 0.0, "absorption_of_a_small_sphere_in_water_um2_per_um3": {"400 to 700 nm": 20, "700 to 1350 nm": 4.7}, "mean_interband_ε2_from_800_to_2500_nm": 23}, "ground_state": {"method": "r²SCAN", "program": "dft", "energy_above_hull_meV_per_atom": 52, "magnetic_order": "none"}, "notes_on_the_results": {"notes": ["A reflectance is a flat surface's at normal incidence, and the colour is that of its mirror reflection in daylight. They and ε are means over polarisations. The film is free-standing, and the sunlight is AM1.5G. The sphere is far smaller than the wavelength, and a value for a range is a mean over photon energy.", "The crystal is so anisotropic that the film is calculated from the whole tensor of ε, and not from its mean. The film's value is the daylight that passes through flat grains which are much wider than the wavelength, averaged over all their orientations, for unpolarised light that falls face on. A single crystal 10 nm thick would pass 24 to 31%, depending on its orientation. A film whose grains are far smaller than its thickness would pass 28%, by Bruggeman's effective medium. We haven't tested either model of the grains against a measured film, and grains of a size between them can give a value outside both.", "The free electrons' plasma energy is 3.70 eV (4.3 at 32° from a, 4.2 along b and 2.1 at 34° from c). The plasmon is given for light polarised in the direction in which the crystal conducts best. That polarisation's ε₁ first rises through zero at 4.65 eV, but with an ε₂ of 3.0 that is too damped to count as a plasmon. With such a loss a zero counts only if its width is under a fifth of its energy, and this one's width is 1.86 eV. The lowest zero that is sharp, or has little loss, is the plasmon at 18.50 eV.", "Up to 8 eV, the mean ε₂ of the transitions between bands has local peaks of 29 at 1.0 eV and 5.2 at 6.8 eV. For light polarised in the direction in which the crystal conducts best, the ε₂ of the transitions between bands is already over 1 at 0.3 eV, the lowest energy that is looked at, so no onset is given. A clear window, in which it stays under 1 just above the plasmon, is looked for only where the plasmon lies under 5 eV.", "At 633 nm, by axis, ε is −8.6 + 14i along b, −6.0 + 19i at 31° from a and 14 + 14i at 34° from c. Depending on the polarisation, the reflectance runs from 42 to 63%, a contrast of 21 points.", "Between 0.5 and 5 eV, a small sphere of it in water absorbs with its most prominent peak at 4.16 eV, where its cross-section for each volume is 75 μm² per μm³ and ε is −1.1 + 2.7i for the polarisation that absorbs most. The sphere's plasmon needs ε₁ near −3.5 and a small ε₂.", "From 0.43 eV to 3.57 eV, ε₁ is negative for one polarisation and positive for another, and that is the widest of several such stretches. But to count as hyperbolic it has to be larger in size than ε₂ in both, and no such range is 0.05 eV wide. Within that stretch it comes nearest at 0.62 eV, where ε is −31 + 30i at 36° from a and 10 + 10i at 38° from c."]}, "run_times": {"this_property": ["r²SCAN single point with independent-particle optics (6 atoms, 450 k-points, 225-point k-mesh for the optics, 96 bands, k·p interpolation between the k-points): 76 s on 4 vCPUs (AMD EPYC)."]}}